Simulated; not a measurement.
{"formula": "Na2SnSe3", "space_group": "P2_1/c", "property": "effective masses", "method": {"name": "r²SCAN+rVV10 without spin–orbit coupling or phonons, as the bare bands' conductivity masses, averaged over each edge's carriers at 300 K", "program": "The DFT code and BoltzTraP2 26.3.1", "known_error": "In our tests against HSE06 with spin–orbit coupling, r²SCAN's mean masses were 8% off for the electrons of 12 semiconductors and 13% off for the holes of nine, which were mostly too light."}, "notes": ["A carrier's mass is the harmonic mean over directions.", "The distance to the next band is the least at one k-point, among the states within 0.1 eV of the edge.", "Spin–orbit coupling on its heavy atoms can change the masses markedly.", "The remaining notes are on the crystal's structure and ground state.", "The gap in r²SCAN+rVV10 is typically 20 to 30% too narrow, by our tests."], "caution": "The crystal's structure or ground state is in some doubt; see the notes after the results.", "structure": {"cell": {"a": 7.199, "b": 16.111, "c": 6.136, "beta": 112.83}, "sites": [["Na", "4e", 0.05, 0.165, 0.0113], ["Na", "4e", 0.2621, 0.5253, 0.1769], ["Sn", "4e", 0.4568, 0.1647, 0.6283], ["Se", "4e", 0.089, 0.1446, 0.5328], ["Se", "4e", 0.3011, 0.5508, 0.6787], ["Se", "4e", 0.4836, 0.6814, 0.259]], "relaxed_in": "r²SCAN+rVV10", "starting_structure": "a calculated one from the Materials Project"}, "values": {"electron_mass_mₑ": 0.36, "electron_masses_by_direction_mₑ": {"along b": 0.33, "at 14° from the normal to the bc plane": 0.34, "at 14° from c": 0.4}, "electron_density_of_states_mass_mₑ": 0.34, "effective_density_of_conduction_states_at_300_K_per_cm3": 4.9e+18, "conduction_bottom_at": "Γ", "distance_to_the_next_conduction_band_eV": 0.31, "hole_mass_mₑ": 0.98, "hole_masses_by_direction_mₑ": {"along c": 0.48, "along b": 1.6, "normal to the bc plane": 2.5}, "hole_density_of_states_mass_mₑ": 1.1, "effective_density_of_valence_states_at_300_K_per_cm3": 3e+19, "valence_top_at": "Γ", "distance_to_the_next_valence_band_eV": 0.01}, "ground_state": {"method": "r²SCAN+rVV10", "program": "dft", "energy_above_hull_meV_per_atom": 28, "magnetic_order": "none"}, "notes_on_the_results": {"notes": ["The remaining notes are on the crystal's structure and ground state.", "The crystal lies 28 meV per atom above another structure of this formula, one built by analogy with a form of Li₂SnS₃, in space group C2/c."]}, "run_times": {"this_property": ["r²SCAN+rVV10 single point with band energies, 6 runs (24 atoms, 18 k-points): from 30 s (bands at 180 k-points) to 1.8 min (bands at 320 k-points) on 16 vCPUs, summing to 7.2 min.", "BoltzTraP2, band interpolation and Boltzmann transport (24 atoms, 9 bands, 637 irreducible k-points): 16 s on 4 vCPUs (AMD EPYC).", "Together these used 1.9 vCPU-hours."]}}